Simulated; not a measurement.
{"formula": "CaLa2PdO6", "space_group": "P2_1/c", "property": "Seebeck coefficient against doping and temperature", "of": {"carriers": "holes"}, "method": {"name": "Boltzmann equation at a constant relaxation time, on r²SCAN's bands with spin–orbit coupling", "program": "The DFT code and BoltzTraP2 26.3.1", "known_error": "In our only tests with gaps over 1 eV in r²SCAN, on three oxides and TiCoSb, whose gaps reach 2.2 eV, it fell short of all 14 measured coefficients, typically by a third. Our checks add no k-points between the lines that a note describes, so a value can occasionally be off by several times what they show, above all where many bands cross near an edge, as in a supercell."}, "notes": ["Each mass is that of one parabolic band with as many holes and the same conductivity or Seebeck coefficient.", "The values without an axis are for grains of all orientations side by side. In so low a symmetry the axes are the conductivity's principal ones, which are found anew at each doping and temperature.", "While one sign of carrier conducts, the coefficient depends on how the relaxation time changes with energy, and not on its length. The second set of values has scattering in proportion to the density of states, which in doped crystals missed measurements by more, nearly always falling short, and sometimes had the wrong sign.", "Doping only moves the Fermi level in the static crystal's bands, which is crude at 10²¹ per cm³. Phonon drag and polarons are left out, and whether the crystal can be so doped or so heated isn't calculated.", "The remaining notes are on the crystal's structure and ground state.", "In our tests on compounds of Rh, Ir, Pd, Pt or Au with oxygen or a halogen, the gap in r²SCAN was typically 30 to 50% narrower than HSE06's, which may itself be too wide."], "caution": "Some of these results are doubtful; see the notes after them.", "structure": {"cell": {"a": 5.681, "b": 5.91, "c": 9.891, "beta": 124.59}, "sites": [["Ca", "2a", 0, 0, 0], ["La", "4e", 0.2649, 0.0558, 0.749], ["Pd", "2d", 0.5, 0, 0.5], ["O", "4e", 0.1606, 0.0402, 0.267], ["O", "4e", 0.266, 0.6868, 0.0523], ["O", "4e", 0.379, 0.2171, 0.06]], "relaxed_in": "r²SCAN", "starting_structure": "a calculated one from the Alexandria database"}, "values": {"net_doping_per_cm3": [1e+18, 1e+19, 1e+20, 1e+21], "seebeck_coefficient_microvolt_per_K": {"300 K": [730, 531, 334, 146], "600 K": [796, 598, 399, 202], "900 K": [834, 636, 438, 240]}, "seebeck_coefficient_with_scattering_by_density_of_states_microvolt_per_K": {"300 K": [669, 471, 275, 94], "600 K": [753, 555, 357, 164], "900 K": [802, 604, 406, 211]}, "seebeck_coefficient_by_axis_microvolt_per_K": {"best conducting": {"300 K": [738, 539, 342, 150], "600 K": [799, 601, 403, 205], "900 K": [834, 636, 437, 239]}, "second": {"300 K": [720, 522, 329, 158], "600 K": [804, 605, 407, 209], "900 K": [838, 640, 441, 243]}, "third": {"300 K": [730, 531, 330, 126], "600 K": [781, 582, 384, 189], "900 K": [829, 631, 433, 237]}}, "conductivity_over_relaxation_time_1e18_per_ohm_m_s": {"300 K": [0.0058, 0.058, 0.58, 5.3], "600 K": [0.004, 0.039, 0.39, 3.6], "900 K": [0.0028, 0.028, 0.28, 2.6]}, "conductivity_over_relaxation_time_by_axis_1e18_per_ohm_m_s": {"best conducting": {"300 K": [0.0066, 0.066, 0.66, 6.3], "600 K": [0.0047, 0.047, 0.47, 4.3], "900 K": [0.0034, 0.034, 0.34, 3.2]}, "second": {"300 K": [0.0057, 0.057, 0.56, 5.3], "600 K": [0.004, 0.04, 0.4, 3.7], "900 K": [0.003, 0.03, 0.29, 2.8]}, "third": {"300 K": [0.0052, 0.052, 0.51, 4.3], "600 K": [0.0031, 0.031, 0.31, 2.7], "900 K": [0.0021, 0.021, 0.21, 1.9]}}, "fermi_level_below_the_valence_band_top_eV": {"300 K": [-0.15, -0.09, -0.03, 0.04], "600 K": [-0.37, -0.25, -0.13, -0.01], "900 K": [-0.61, -0.44, -0.26, -0.07]}, "conductivity_mass_in_electron_masses": {"300 K": [4.8, 4.8, 4.9, 5.3], "600 K": [7.1, 7.1, 7.2, 7.9], "900 K": [10, 10, 10, 11]}, "seebeck_mass_in_electron_masses": {"300 K": [6.2, 6.2, 6.2, 5.9], "600 K": [5.2, 5.2, 5.2, 4.9], "900 K": [4.7, 4.7, 4.6, 4.5]}, "highest_power_factor_over_relaxation_time_1e10_W_per_m_K2_s": {"300 K": 12, "600 K": 15, "900 K": 15}, "doping_at_that_power_factor_per_cm3": {"300 K": 7e+20, "600 K": 1e+21, "900 K": 1e+21}, "seebeck_coefficient_at_that_power_factor_microvolt_per_K": {"300 K": 170, "600 K": 202, "900 K": 240}, "gap_of_these_bands_eV": 2.25}, "ground_state": {"method": "r²SCAN", "program": "dft", "energy_above_hull_meV_per_atom": 0, "magnetic_order": "none"}, "notes_on_the_results": {"notes": ["The bands have a gap of 2.25 eV, against a gap of 2.28 eV without spin–orbit coupling. r²SCAN puts empty f bands too low and filled ones too high, so these results would be unreliable if the narrow f bands of La lay near a band edge, which this calculation doesn't tell.", "Within 0.3 eV of their top, the valence bands have maxima at the zone-boundary point k = (0.5, 0.5, −0.5) (one valley), at the zone-boundary point k = (0.5, 0, 0) (one valley, 0.03 eV lower), at the zone-boundary point k = (0.5, 0.5, −0.5) (one valley, 0.07 eV lower) and at a point near k = (0.43, 0.3, −0.72) (4 valleys, 0.24 eV lower). Here k is in the reciprocal axes of the conventional cell. Valleys with a barrier of under 15 meV between them count as one. Where two bands cross, the interpolation can make the crossing look like a valley.", "The sums count the calculated bands' states within 1.2 eV of the band edges, with BoltzTraP2's limit on the Fermi function's argument (fd._FD_XMAX) set to 60. For the second set, our script finds the mean squared velocity at each energy in bins of 0.005 meV, on up to eight randomly shifted k-meshes.", "BoltzTraP2 interpolated the bands from 624 k-points that symmetry leaves distinct, and misses further points near the edges by about 1 meV. The crystal's lattice planes lie up to 8.1 Å apart, so each k-point near a band edge was put on a line of 12 across the zone, at right angles to those planes. As a check, the sums were repeated with lines of half as many, and with a Fourier series that is smoother from one line to the next, each time with other random shifts. That changes the given tables of Seebeck coefficients and conductivities by 1% or less, with a coefficient's size taken as at least 86 μV/K and at most 500.", "The highest power factor is sought among the dopings of 10¹⁷ to 10²¹ per cm³ that give the coefficient the carriers' own sign, and leave the Fermi level within 0.5 eV of the gap. At 600 and 900 K it is still rising at one of those limits."]}, "run_times": {"this_property": ["r²SCAN+SOC single point with band energies, 2 runs (20 atoms, 36 k-points): 52 s (bands at 48 k-points) and 1.8 min (bands at 193 k-points) on 16 vCPUs.", "r²SCAN+SOC single point with band energies, 2 runs (20 atoms, 36 k-points): 89 s (bands at 211 k-points) and 2.2 min (bands at 210 k-points) on 16 vCPUs (Intel Xeon).", "BoltzTraP2, band interpolation and Boltzmann transport, 3 runs (20 atoms, 18 bands): from 16 s (318 irreducible k-points) to 22 s (624 irreducible k-points) on 4 vCPUs (Intel Xeon), summing to 54 s.", "BoltzTraP2, band interpolation and search for valleys (20 atoms, 18 bands, 209 irreducible k-points): 3 s on 4 vCPUs (Intel Xeon).", "Together these used 1.7 vCPU-hours."]}}